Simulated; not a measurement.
{"formula": "InTi4S8", "space_group": "R-3m", "property": "Bader charges", "method": {"name": "r²SCAN, with Bader's analysis of the density", "program": "our DFT code", "known_error": "In our tests on over 100 crystals, our DFT code's and VASP's mean charges of an element differed by 0.01 e in the median, and by about 0.3 e at most, in perchlorates, where our DFT code's match a calculation with all the electrons."}, "notes": ["Sites are numbered by element in the order of the structure's list, and are given only where an element's atoms differ by 0.05 e or more.", "A Bader charge is not an oxidation state: in a salt it's usually smaller, and in an alloy it also counts how the atoms share the space.", "Our own script averages the atoms' charges, and gives any maximum of the density on a bond between two like atoms of a non-metal or metalloid to those atoms.", "Electrons between the atoms, as in an electride, count as an atom's unless the density has a maximum there."], "values": {"mean_charges_e": {"In": 1.11, "Ti": 1.8, "S": -1.04}, "charges_of_unlike_sites_e": {"S1": -1.0, "S2": -1.05}, "mean_basin_volumes_Å3": {"In": 21.4, "Ti": 8.9, "S": 27.2}}, "structure": {"cell": {"a": 6.843, "c": 20.576}, "sites": [["In", "3a", 0, 0, 0], ["Ti", "3b", 0, 0, 0.5], ["Ti", "9d", 0.5, 0, 0.5], ["S", "6c", 0, 0, 0.235], ["S", "18h", 0.166, 0.834, 0.0967]], "relaxed_in": "r²SCAN", "starting_structure": "a calculated one from the Alexandria database"}, "ground_state": {"method": "r²SCAN", "program": "our DFT code", "energy_above_hull_meV_per_atom": 13, "magnetic_order": "none"}, "notes_on_the_results": {"notes": ["The remaining notes are on the crystal's structure and ground state.", "Another structure of this formula, one built by analogy with a form of GaTi₄S₈, in space group F-43m, lies 11 meV per atom below the crystal."]}, "run_times": {"this_property": ["Our DFT code, r²SCAN single point with Bader charges (13 atoms, 432 k-points): 9 s on 16 vCPUs (AMD EPYC)."]}}